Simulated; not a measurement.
{"formula": "YCuAgSi2", "space_group": "I-4m2", "property": "optical response and colour of a metal", "method": {"name": "r²SCAN", "program": "dft", "known_error": "In our tests on 21 metals, its reflectance near 633 nm missed the measured one by 4 percentage points in the median, but by 19 to 28 in copper, TiN and AuAl₂, and in an earlier test by 38 in VN."}, "notes": ["The spectrum is that of independent particles, without local fields or spin–orbit coupling. The free electrons' damping isn't calculated, but taken as 0.1 eV. The transitions between bands are smeared by 0.1 eV, and their lifetimes, which would smooth peaks and dips, are left out.", "A reflectance is a flat surface's at normal incidence, and the colour is that of its mirror reflection in daylight. They and ε are means over polarisations. The film is free-standing and has that mean ε, and the sunlight is AM1.5G. The sphere is far smaller than the wavelength, and a value for a range is a mean over photon energy. The dip is the lowest clear local minimum from 390 to 750 nm, and its place is only rough.", "r²SCAN puts the filled d bands of Cu and Ag too high, so any transitions from them begin too low, in a true metal by some tenths of an eV.", "The lowest plasmon is taken as the first energy at which ε₁ rises through zero with an ε₂ under 2, or under 5 if that zero is sharp. The strongest peak of energy loss can lie far higher. Over 8 eV ε₁ often grazes zero, so the plasmon can be many eV wide, and another zero could have counted. Its energy hasn't been tested against measurement."], "values": {"unscreened_plasma_energy_of_free_electrons_eV": 4.58, "least_unscreened_plasma_energy_over_polarisations_eV": 4.31, "polarisation_of_plasmon_and_onset": "none, as they are those of the mean ε", "lowest_plasmon_eV": 15.39, "interband_onset_eV": 0.37, "reflectance_percent": {"450 nm": 46, "550 nm": 45, "633 nm": 51, "650 nm": 52}, "permittivity_at_633_nm": {"ε1": 0.01, "ε2": 17}, "dip_in_reflectance": {"wavelength_nm": 530, "reflectance_percent": 44}, "interband_ε2": {"0.5 eV": 15, "0.75 eV": 37, "1 eV": 27, "1.25 eV": 19, "1.5 eV": 19, "2 eV": 16, "3 eV": 14, "5 eV": 9.9}, "colour_CIELAB": {"L*": 74, "a*": 5, "b*": 0, "C*": 5}, "sunlight_absorbed_by_an_opaque_piece_percent": 46, "daylight_through_a_10_nm_film_percent": 31, "width_of_hyperbolic_range_eV": 0.0, "absorption_of_a_small_sphere_in_water_um2_per_um3": {"400 to 700 nm": 15, "700 to 1350 nm": 6.4}, "mean_interband_ε2_from_800_to_2500_nm": 26}, "structure": {"cell": {"a": 4.055, "c": 10.356}, "sites": [["Y", "2a", 0, 0, 0], ["Cu", "2c", 0, 0.5, 0.25], ["Ag", "2d", 0, 0.5, 0.75], ["Si", "4e", 0, 0, 0.3884]], "relaxed_in": "r²SCAN", "starting_structure": "a calculated one from the Open Quantum Materials Database"}, "ground_state": {"method": "r²SCAN", "program": "dft", "energy_above_hull_meV_per_atom": 43, "magnetic_order": "none"}, "notes_on_the_results": {"notes": ["The free electrons' plasma energy is 4.58 eV (4.7 across c and 4.3 along c). The mean ε₁ first rises through zero at 1.29 eV, but with an ε₂ of 21 that is too damped to count as a plasmon. The lowest zero that is sharp, or has little loss, is the plasmon at 15.39 eV.", "Up to 8 eV, the mean ε₂ of the transitions between bands has a local peak of 38 at 0.8 eV. It first reaches 1 at 0.37 eV. A clear window, in which it stays under 1 just above the plasmon, is looked for only where the plasmon lies under 5 eV.", "At 633 nm, by axis, ε is 1.5 + 16i across c and −2.9 + 18i along c. Depending on the polarisation, it reflects 48% across c and 56% along c, a contrast of 7 points by the unrounded values.", "The absorption of a small sphere of it in water has no strong, clear peak between 0.5 and 5 eV, but rises to 52 μm² per μm³ by 5 eV. The sphere's plasmon needs ε₁ near −3.5 and a small ε₂.", "From 2.99 eV to 3.55 eV, ε₁ is negative for one polarisation and positive for another, and that is the widest of several such stretches. But to count as hyperbolic it has to be larger in size than ε₂ in both, and no such range is 0.05 eV wide. Within that stretch it comes nearest at 3.36 eV, where ε is 0.75 + 12i across c and −0.86 + 11i along c."]}, "run_times": {"this_property": ["r²SCAN single point with independent-particle optics (5 atoms, 864 k-points, 60 bands, k·p interpolation between the k-points): 48 s on 4 vCPUs (AMD EPYC)."]}}